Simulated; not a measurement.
{"formula": "C3H5LiO2", "space_group": "P2_1/c", "property": "Seebeck coefficient against doping and temperature", "of": {"carriers": "electrons"}, "method": {"name": "Boltzmann equation at a constant relaxation time, on HSE06's bands with spin–orbit coupling", "program": "The DFT code and BoltzTraP2 26.3.1", "known_error": "In our only tests with gaps over 1 eV in r²SCAN, on three oxides and TiCoSb, whose gaps reach 2.2 eV, it fell short of all 14 measured coefficients, typically by a third. Our tests had bands that were fitted to HSE06's levels at fewer k-points. Our checks add no k-points between the lines that a note describes, so a value can occasionally be off by several times what they show, above all where many bands cross near an edge, as in a supercell."}, "notes": ["Each mass is that of one parabolic band with as many electrons and the same conductivity or Seebeck coefficient.", "The values without an axis are for grains of all orientations side by side. In so low a symmetry the axes are the conductivity's principal ones, which are found anew at each doping and temperature.", "While one sign of carrier conducts, the coefficient depends on how the relaxation time changes with energy, and not on its length. The second set of values has scattering in proportion to the density of states, which in doped crystals missed measurements by more, nearly always falling short, and sometimes had the wrong sign.", "Doping only moves the Fermi level in the static crystal's bands, which is crude at 10²¹ per cm³. Phonon drag and polarons are left out, and whether the crystal can be so doped or so heated isn't calculated.", "The remaining notes are on the crystal's structure and ground state.", "The gap in r²SCAN+rVV10 is typically 20 to 30% too narrow, by our tests."], "caution": "Some of these results are doubtful; see the notes after them.", "values": {"net_doping_per_cm3": [1e+18, 1e+19, 1e+20, 1e+21], "seebeck_coefficient_microvolt_per_K": {"300 K": [-654, -455, -257, -72], "600 K": [-723, -524, -327, -140], "900 K": [-771, -572, -375, -184]}, "seebeck_coefficient_with_scattering_by_density_of_states_microvolt_per_K": {"300 K": [-638, -440, -242, -40], "600 K": [-687, -488, -289, -89], "900 K": [-727, -529, -331, -135]}, "seebeck_coefficient_by_axis_microvolt_per_K": {"best conducting": {"300 K": [-654, -456, -258, -70], "600 K": [-722, -524, -326, -138], "900 K": [-768, -570, -372, -180]}, "second": {"300 K": [-650, -451, -253, -65], "600 K": [-713, -515, -317, -127], "900 K": [-762, -564, -366, -176]}, "third": {"300 K": [-688, -490, -296, -149], "600 K": [-801, -603, -406, -213], "900 K": [-833, -635, -436, -237]}}, "conductivity_over_relaxation_time_1e18_per_ohm_m_s": {"300 K": [0.0074, 0.073, 0.73, 6.1], "600 K": [0.0058, 0.057, 0.57, 4.8], "900 K": [0.0044, 0.044, 0.43, 3.8]}, "conductivity_over_relaxation_time_by_axis_1e18_per_ohm_m_s": {"best conducting": {"300 K": [0.012, 0.12, 1.2, 10], "600 K": [0.0094, 0.094, 0.92, 7.8], "900 K": [0.0071, 0.071, 0.7, 6.1]}, "second": {"300 K": [0.0093, 0.093, 0.91, 7.4], "600 K": [0.0069, 0.069, 0.68, 5.5], "900 K": [0.005, 0.05, 0.49, 4.2]}, "third": {"300 K": [0.00074, 0.0074, 0.074, 0.92], "600 K": [0.00096, 0.0096, 0.097, 1.1], "900 K": [0.001, 0.01, 0.1, 1.1]}}, "fermi_level_above_the_conduction_band_bottom_eV": {"300 K": [-0.14, -0.08, -0.02, 0.08], "600 K": [-0.33, -0.21, -0.09, 0.05], "900 K": [-0.55, -0.37, -0.19, 0.01]}, "conductivity_mass_in_electron_masses": {"300 K": [3.8, 3.8, 3.9, 4.6], "600 K": [4.9, 4.9, 5.0, 5.9], "900 K": [6.5, 6.5, 6.6, 7.5]}, "seebeck_mass_in_electron_masses": {"300 K": [3.5, 3.4, 3.3, 2.5], "600 K": [3.0, 3.0, 2.9, 2.8], "900 K": [2.9, 2.9, 2.8, 2.8]}, "highest_power_factor_over_relaxation_time_1e10_W_per_m_K2_s": {"300 K": 5.7, "600 K": 9.8, "900 K": 13}, "doping_at_that_power_factor_per_cm3": {"300 K": 3e+20, "600 K": 6e+20, "900 K": 1e+21}, "seebeck_coefficient_at_that_power_factor_microvolt_per_K": {"300 K": -176, "600 K": -177, "900 K": -184}, "gap_of_these_bands_eV": 7.07}, "structure": {"cell": {"a": 9.455, "b": 4.931, "c": 8.365, "beta": 93.25}, "sites": [["Li", "4e", 0.0061, 0.1001, 0.3553], ["H", "4e", 0.2147, 0.1639, 0.133], ["H", "4e", 0.3188, 0.7027, 0.2007], ["H", "4e", 0.3194, 0.1903, 0.9696], ["H", "4e", 0.4268, 0.7276, 0.0368], ["H", "4e", 0.4525, 0.5453, 0.6997], ["C", "4e", 0.1512, 0.5932, 0.4413], ["C", "4e", 0.2675, 0.0424, 0.0439], ["C", "4e", 0.3725, 0.6541, 0.6254], ["O", "4e", 0.0868, 0.0472, 0.833], ["O", "4e", 0.1214, 0.6624, 0.9678]], "relaxed_in": "r²SCAN+rVV10", "starting_structure": "a measured one from the Crystallography Open Database"}, "ground_state": {"method": "r²SCAN+rVV10", "program": "dft", "energy_above_hull_meV_per_atom": 58, "magnetic_order": "none"}, "notes_on_the_results": {"notes": ["HSE06's levels were calculated at every k-point. A rough fit to them, from r²SCAN's bands, served only to choose the first of those k-points.", "The bands have a gap of 7.07 eV, against a gap of 5.70 eV in r²SCAN with spin–orbit coupling.", "Within 0.3 eV of their bottom, the conduction bands have minima at the zone-boundary point k = (0.5, 0, 0) (one valley), at the zone-boundary point k = (0, 0, 0.5) (one valley, 0.14 eV higher), at a point near k = (0, 0.19, 0) (2 valleys, 0.15 eV higher), at the zone-boundary point k = (0, 0.5, 0) (one valley, 0.23 eV higher) and further off at other points. Here k is in the reciprocal axes of the conventional cell. Valleys with a barrier of under 15 meV between them count as one. Where two bands cross, the interpolation can make the crossing look like a valley.", "The sums count the calculated bands' states within 1.2 eV of the band edges, with BoltzTraP2's limit on the Fermi function's argument (fd._FD_XMAX) set to 60. For the second set, our script finds the mean squared velocity at each energy in bins of 0.005 meV, on up to eight randomly shifted k-meshes.", "BoltzTraP2 interpolated the bands from 485 k-points that symmetry leaves distinct, and misses further points near the edges by about 1 meV. The crystal's lattice planes lie up to 9.4 Å apart, so each k-point near a band edge was put on a line of 16 across the zone, at right angles to those planes. As a check, the sums were repeated with lines of half as many, and with a Fourier series that is smoother from one line to the next, each time with other random shifts. That changes the given tables of Seebeck coefficients and conductivities by 2% or less, with a coefficient's size taken as at least 86 μV/K and at most 500.", "The highest power factor is sought among the dopings of 10¹⁷ to 10²¹ per cm³ that give the coefficient the carriers' own sign, and leave the Fermi level within 0.5 eV of the gap. At 900 K it is still rising at one of those limits.", "The remaining notes are on the crystal's structure and ground state.", "Its volume ends 5% smaller than in the measured structure from which it began. The calculation leaves out thermal and zero-point expansion."]}, "run_times": {"this_property": ["r²SCAN single point (44 atoms, 24 k-points): 13 s on 4 vCPUs (AMD EPYC).", "r²SCAN single point (44 atoms, 96 k-points): 13 s on 16 vCPUs (AMD EPYC).", "r²SCAN single point with band energies, 2 runs (44 atoms, 24 k-points): 8 s (bands at 17 k-points) and 11 s (bands at 68 k-points) on 16 vCPUs (AMD EPYC).", "r²SCAN+SOC single point with band energies, 4 runs (44 atoms, 24 k-points): from 29 s (bands at 67 k-points) to 56 s (bands at 35 k-points) on 16 vCPUs, summing to 2.6 min.", "Gaussian-process model of a hybrid's correction to the bands, 4 runs: 1 to 2 s each on 4 vCPUs (Intel Xeon), summing to 7 s.", "HSE06+SOC single point with band energies, 3 runs (44 atoms, 12 k-points, light settings): from 3.2 min (bands at 12 k-points) to 4.6 min (bands at 18 k-points) on 16 vCPUs (Intel Xeon), summing to 12 min.", "HSE06+SOC single point with band energies, 6 runs (44 atoms, 12 k-points, light settings): from 24 min to 40 min (both of those: bands at 101 k-points) on 16 vCPUs (Intel Xeon), summing to 2.9 h.", "BoltzTraP2, band interpolation and Boltzmann transport, 3 runs (44 atoms, 18 bands): from 24 s (249 irreducible k-points) to 31 s (485 irreducible k-points) on 4 vCPUs (AMD EPYC), summing to 83 s.", "BoltzTraP2, band interpolation and search for valleys (44 atoms, 18 bands, 78 irreducible k-points): 4 s on 4 vCPUs (AMD EPYC).", "Together these used 50 vCPU-hours."]}}